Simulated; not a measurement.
{"formula": "MgZr4Ir5", "space_group": "P4/mmm", "property": "orbital make-up of the electronic states", "method": {"name": "r²SCAN, with Löwdin's projections of the states", "program": "our DFT code", "known_error": "In our tests on 61 crystals, our DFT code and VASP agreed within 0.05 eV on a centre and 1 point on a share nine times in ten, but another choice of orbitals often changes a share by 10 to 60% of itself, and typically moves a centre by 0.1 eV, or by 0.3 for an early metal's d and 0.7 for a metal's p."}, "notes": ["Our DFT code projects the states on free atoms' orbitals, made orthogonal by Löwdin's method, and our own script averages over energy, so counts and shares are approximate.", "A shell's centre is the mean energy of the middle 80% of its filled states, over all its element's atoms, and its marks are the means around their 10% and 90% points. Its count includes its share of the bonds, so a formally empty shell has one too.", "Energies are from the Fermi level, and states are counted down to −12 eV, or −17 for Zr 4d. A shell may have gaps between its marks, so its centre is a mean and needn't be a level. Weight in a distant band can pull a mark far out, and the centre too.", "Densities of states are of both spins, and are converged to about 5%, except beside narrow peaks and in dips. Those at the Fermi level are averaged over about 0.1 eV, so beside a steep edge they take in its tail.", "The rest of the states lies in shells that aren't named, such as most elements' outer s, or in no orbital, as between the atoms. Most metals' empty p shells aren't projected on, so their neighbours' counts and shares take in part of that weight.", "These states are calculated without spin–orbit coupling, which would split Ir 5d."], "structure": {"cell": {"a": 3.349, "c": 15.457}, "sites": [["Mg", "1a", 0, 0, 0], ["Zr", "2g", 0, 0, 0.1916], ["Zr", "2g", 0, 0, 0.3982], ["Ir", "1d", 0.5, 0.5, 0.5], ["Ir", "2h", 0.5, 0.5, 0.0986], ["Ir", "2h", 0.5, 0.5, 0.2978]], "relaxed_in": "r²SCAN", "starting_structure": "a calculated one from the Alexandria database"}, "values": {"filled_shells": {"Zr 4d": {"electrons_per_atom": 3.0, "centre_eV": -3.58, "lower_mark_eV": -5.5, "upper_mark_eV": -1.0}, "Ir 5d": {"electrons_per_atom": 8.1, "centre_eV": -3.34, "lower_mark_eV": -5.0, "upper_mark_eV": -1.6}}, "states_at_the_fermi_level_per_eV_per_atom": 0.54, "mean_states_per_eV_per_atom_in_ranges_from_the_fermi_level": {"−1.5 to 0 eV": 0.39, "−0.3 to 0 eV": 0.58, "0 to 0.3 eV": 0.61, "0 to 1.5 eV": 0.93}, "shares_at_the_fermi_level_percent": {"Ir 5d": 44, "Zr 4d": 38, "the rest": 18}, "states_at_the_fermi_level_per_eV_per_atom_of_its_element": {"Zr 4d": 0.51, "Ir 5d": 0.48}}, "ground_state": {"method": "r²SCAN", "program": "our DFT code", "energy_above_hull_meV_per_atom": 87, "magnetic_order": "none"}, "notes_on_the_results": {"notes": ["Within 1.5 eV of the Fermi level the density of states, per eV and atom and averaged over about 0.1 eV, is highest (1.09) at +0.65 eV. Within 1.5 eV of the Fermi level it is lowest (0.25) at −0.75 eV."]}, "run_times": {"this_property": ["Our DFT code, r²SCAN single point with density of states (10 atoms, 363 k-points, 2,000-point k-mesh for the density of states): 18 s on 16 vCPUs (Intel Xeon)."]}}